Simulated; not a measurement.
{"formula": "Ca4P2O", "space_group": "I4/mmm", "property": "dielectric response", "method": {"name": "r²SCAN perturbation theory, at 0 K", "program": "dft", "known_error": "In our tests against measurements, in r²SCAN, electronic permittivities of main-group and closed-shell compounds were typically 4% too high (65 crystals), and static ones from 20 to 40 were 16% off (20, mostly measured at room temperature)."}, "notes": ["The indices and the reflectance, at normal incidence, hold well below the gap and above the vibrations, and the polarisability is by Clausius and Mossotti's relation. A single permittivity is a mean over directions, and the single index and the reflectance follow from the mean electronic permittivity. The principal indices are listed lowest first, and the birefringence is their spread.", "Tensors have x along a and y in the plane of a and b, and a Born tensor is that of the atom at its site's listed position, with a row for each direction of the field. An element's sites are numbered in the structure's order.", "The listed frequencies are harmonic, at Γ and transverse, with each degenerate set given once. Stability away from Γ wasn't calculated.", "The remaining notes are on the crystal's structure and ground state.", "The gap in r²SCAN is typically 20 to 30% too narrow, by our tests."], "structure": {"cell": {"a": 4.486, "c": 15.042}, "sites": [["Ca", "4c", 0, 0.5, 0], ["Ca", "4e", 0, 0, 0.1732], ["P", "4e", 0, 0, 0.3639], ["O", "2a", 0, 0, 0]], "relaxed_in": "r²SCAN", "starting_structure": "a calculated one from the Materials Project"}, "values": {"static_permittivity": 25.1, "electronic_permittivity": 6.49, "ionic_permittivity": 18.6, "refractive_index": 2.55, "principal_refractive_indices": [2.49, 2.577, 2.577], "birefringence": 0.087, "reflectance_below_the_gap": 0.19, "electronic_polarisability_Å3_per_formula_unit": 23.4, "static_permittivity_tensor": [[26.4, 0, 0], [0, 26.4, 0], [0, 0, 22.4]], "electronic_permittivity_tensor": [[6.64, 0, 0], [0, 6.64, 0], [0, 0, 6.2]], "born_charges_e": [{"site": "Ca1", "mean": 2.29, "tensor": [[2.65, 0, 0], [0, 2.06, 0], [0, 0, 2.15]]}, {"site": "Ca2", "mean": 2.33, "tensor": [[2.37, 0, 0], [0, 2.37, 0], [0, 0, 2.27]]}, {"site": "P", "mean": -3.11, "tensor": [[-3.12, 0, 0], [0, -3.12, 0], [0, 0, -3.1]]}, {"site": "O", "mean": -3.02, "tensor": [[-3.21, 0, 0], [0, -3.21, 0], [0, 0, -2.63]]}], "infrared_active_frequencies_cm-1": [107, 132, 176, 239, 261, 317, 461], "permittivity_that_each_adds": [6.99, 3.57, 5.29, 1.82, 0.27, 0.01, 0.64], "other_optical_frequencies_cm-1": [133, 139, 164, 211, 282], "highest_polar_longitudinal_frequency_cm-1": 504}, "ground_state": {"method": "r²SCAN", "program": "dft", "energy_above_hull_meV_per_atom": 0, "magnetic_order": "none"}, "notes_on_the_results": {"notes": ["Of the 18.6 that the ions add to the mean permittivity, 6.99 comes from the vibration at 107 cm⁻¹ (kinetic energy 82% Ca and 17% P), 5.29 from that at 176 cm⁻¹ (53% P and 46% Ca) and 3.57 from that at 132 cm⁻¹ (61% O and 39% Ca). The polar vibrations' mean frequency, weighted by what each adds and taken over inverse squares, is 134 cm⁻¹.", "The lowest optical vibration's kinetic energy is 82% Ca and 17% P, and the highest one's 74% O and 26% Ca.", "The structure's symmetry forbids piezoelectricity."]}, "run_times": {"this_property": ["r²SCAN DFPT Γ-point phonons, permittivity and Born charges with their ground state (7 atoms, 100 k-points, 240-point k-mesh for the field's response in a reduced basis): 2.4 min on 16 vCPUs (AMD EPYC)."]}}